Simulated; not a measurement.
{"formula": "Ba2Y2O5", "space_group": "C2/m", "property": "point defect", "of": {"defect": "Ho on Y's site"}, "method": {"name": "HSE06 supercell at one k-point, with the atoms held where r²SCAN left them after a search in PBEsol, and corrected for its size, with the 4f electrons of Ho held in the core, as many as Ho³⁺ has", "program": "VASP 6.6.1, with our DFT code for the band gap and the permittivities, and pydefect 0.10.1 for the correction", "known_error": "This sort of defect wasn't checked systematically, but donors' levels deeper than 0.1 eV were 0.3 eV from measured ones on average, and anion vacancies' 0.5 eV; any level at which the 4f shell of Ho gains or loses an electron is missing, and so is any charge that needs one."}, "notes": ["Charges from +2 to −2 were calculated, in a supercell of 72 atoms whose images lie 11.1 Å apart. There, at one mean-value k-point, away from Γ, VASP relaxed 16 defect structures with PBEsol, and then, with r²SCAN, the best at each charge that the defect held. A relaxation stops, often at its first step in the second functional, once it is predicted to gain under 4 meV more in the first or 8 meV in the second, and that gain is counted. One that runs out of steps may have up to 50 meV left. The size correction (after Kumagai and Oba) uses a static permittivity of 13.9 to 19.9 by axis.", "The 4f electrons of Ho are held in the core, so any band edge, level or trapping that they would bring is left out.", "An electron that might trap itself beside it wasn't sought. This Ho has no valence electron left to give once the defect's charge is 0, so at +2 the further holes are on the host's atoms. Only the nearest neighbours are listed, so longer bonds may be left out.", "The remaining notes are on the crystal's structure and ground state.", "The gap in r²SCAN is typically 20 to 30% too narrow, by our tests."], "caution": "Some of these results are doubtful; see the notes after them.", "structure": {"cell": {"a": 12.346, "b": 4.299, "c": 7.082, "beta": 123.71}, "sites": [["Ba", "4i", 0.3702, 0, 0.0214], ["Y", "4i", 0.1125, 0, 0.4132], ["O", "2a", 0, 0, 0], ["O", "4i", 0.1133, 0, 0.7265], ["O", "4i", 0.3442, 0, 0.6188]], "relaxed_in": "r²SCAN", "starting_structure": "a calculated one from the Alexandria database"}, "values": {"host_band_gap_eV": 4.35, "stable_charges": null, "transition_levels": [{"charges": "+2/0", "above_valence_band_eV": null, "below_conduction_band_eV": null}]}, "ground_state": {"method": "r²SCAN", "program": "our DFT code", "energy_above_hull_meV_per_atom": 56, "magnetic_order": "none"}, "notes_on_the_results": {"notes": ["VASP then ran HSE06 on three of the defect's structures and on the perfect cell, with the atoms held. Those are the states that were stable in r²SCAN or might become so, and the hybrid hasn't tested any other charge. The valence-band top is the perfect cell's highest level, moved by r²SCAN's step from its k-point to the true top, and the gap of 4.3 eV is HSE06's by our DFT code.", "The study in r²SCAN has these doubts. A hole traps itself beside it by 0.59 eV, and in the perfect crystal by 0.54 eV, so the defect hardly binds it, and the energy and levels at a charge of +1 aren't counted. The hybrid ran only on its structures, so a level beside a charge of +1 isn't settled here either.", "As the Fermi level rises through the gap, the defect's charge seems to go from +2 to 0. (+2/0) isn't settled, and came out 0.35 eV above the valence-band top and 4.00 eV below the conduction-band bottom. It takes more than one electron at once, but there the charge +1 lies 0.04 eV higher, so near that a negative U isn't shown. No negative state was found to be stable in the gap.", "Counting from the valence-band top, the study from r²SCAN's energies, in the same gap, has (+1/0) at 0.59 eV. That study's energy at a charge of +1 isn't plain r²SCAN's, whose self-interaction tends to spread a carrier. The trapped hole's energy is taken from its orbital, as calculated in the same structure without that carrier. Not all of that study's levels are settled.", "At a charge of 0, it has 6 O at 2.19 to 2.46 Å, where Y had 6 O at 2.21 to 2.45 Å. At a charge of +2, it has 6 O at 2.20 to 2.30 Å, where Y had 6 O at 2.21 to 2.45 Å, and lies 0.4 Å off the site, and two O have formed a bond of 1.54 Å.", "At a charge of +2, HSE06 leaves a force of 0.8 eV/Å, net of any in the perfect cell, on an atom, so that state might gain up to some tenths of an eV by relaxing. With self-interaction taken out, the study in r²SCAN traps a hole 0.59 eV from the valence-band top, at a charge of +1. Methods can differ by half an eV or more on such a carrier, even on one structure.", "HSE06 often makes so wide a gap too narrow, by a few tenths of an eV or, in the widest, by over 2 eV, so levels may lie further from one edge or both than is given, and one just inside the true gap may be missed.", "The remaining notes are on the crystal's structure and ground state.", "Another structure of this formula, one built by analogy in space group Pbam, lies 5 meV per atom below the crystal."]}, "run_times": {"this_property": ["Our DFT code, r²SCAN single point (9 atoms, 72 k-points): 7 s on 4 vCPUs (Intel Xeon Platinum 8488C).", "Our DFT code, HSE06 single point with band energies (9 atoms, 36 k-points, bands at 3 k-points): 29 s on 16 vCPUs (AMD EPYC).", "Our DFT code, r²SCAN single point with band energies (9 atoms, 135 k-points, bands at 4 k-points): 6 s on 4 vCPUs (AMD EPYC 9R45).", "Our DFT code, r²SCAN DFPT Γ-point phonons, permittivity and Born charges with their ground state (9 atoms, 72 k-points, further k-points of its own for the field's response): 19 s on 16 vCPUs (AMD EPYC).", "pydefect, finite-size charge corrections, 23 runs: 2 to 3 s each on 4 vCPUs, summing to 52 s.", "Its runs, timed or not, include those on the perfect crystal, and the semilocal search for the defect's structures."]}}